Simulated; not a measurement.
{"formula": "Ti2RuS4", "space_group": "C2/m", "property": "Bader charges", "method": {"name": "r²SCAN, with Bader's analysis of the density", "program": "our DFT code", "known_error": "In our tests on over 100 crystals, our DFT code's and VASP's mean charges of an element differed by 0.01 e in the median, and by about 0.3 e at most, in perchlorates, where our DFT code's match a calculation with all the electrons."}, "notes": ["A Bader charge is not an oxidation state: in a salt it's usually smaller, and in an alloy it also counts how the atoms share the space.", "Our own script averages the atoms' charges, and gives any maximum of the density on a bond between two like atoms of a non-metal or metalloid to those atoms.", "Electrons between the atoms, as in an electride, count as an atom's unless the density has a maximum there."], "values": {"mean_charges_e": {"Ti": 1.69, "Ru": 0.61, "S": -0.99}, "mean_basin_volumes_Å3": {"Ti": 9.2, "Ru": 13.8, "S": 20.5}}, "structure": {"cell": {"a": 12.64, "b": 3.449, "c": 5.873, "beta": 117.05}, "sites": [["Ti", "4i", 0.2565, 0, 0.2684], ["Ru", "2a", 0, 0, 0], ["S", "4i", 0.1173, 0, 0.4519], ["S", "4i", 0.3764, 0, 0.0382]], "relaxed_in": "r²SCAN", "starting_structure": "a calculated one from the Open Quantum Materials Database"}, "ground_state": {"method": "r²SCAN", "program": "our DFT code", "energy_above_hull_meV_per_atom": 38, "magnetic_order": "none"}, "run_times": {"this_property": ["Our DFT code, r²SCAN single point with Bader charges (7 atoms, 972 k-points): 11 s on 16 vCPUs (AMD EPYC)."]}}